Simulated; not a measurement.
{"series": "Ions by the loss of CO from MCp(CO)(PH3), in the gas", "what_changes": "the central atom, M", "about": "These values are gathered from the members' own records, and the series may have further members that aren't given here. A pair of members is compared in the methods that have both. The methods disagree on it if two put it in opposite orders, each by more than any stated margin, and it's otherwise too close to tell if one is within that margin. Signs are counted likewise. A percentage is null where the mean size is within the margin. Agreement between methods doesn't show that they're right.", "quantities": [{"quantity": "the threshold at 0 K of dissociative ionisation, in eV", "methods_and_checks": ["A threshold is the least energy that an electron has to bring for the parts at rest, with no barrier or resonance calculated, and a negative one means that the step gives out energy. Single points in PySCF, in a triple-zeta basis with diffuse functions (quadruple zeta for CCSD(T)), on ωB97X-D3(BJ) structures, with a shared spin–orbit shift and, unless the value is vertical, zero-point energy. A member may never have been made. Each ion has the lowest form that any start reached. Other isomers weren't searched for, and may lie lower. The check that follows covers only the members that are marked as within it. On 16 measured thresholds of dissociative ionisation (of halomethanes, three hydrides and three carbonyls), ωB97M-V is off by a mean of 0.25 eV (2.1%), which passes the limit of 3% that was set beforehand, as do its trends."], "members": [{"member": "e⁻ + MnCp(CO)(PH3) → MnCp(PH3)⁺ + CO + 2 e⁻", "note": "The methods disagree on the spin of MnCp(CO)(PH3): the singlet is lower in B2GP-PLYP-D3(BJ), by up to 0.07 eV. The relaxed MnCp(CO)(PH3) is taken as the triplet in every method. In the reference determinant of B2GP-PLYP-D3(BJ), MnCp(CO)(PH3) is a mixture of spins (⟨S²⟩ is 2.55, against 2.00 for a pure triplet), which makes B2GP-PLYP-D3(BJ) less sure.", "ωB97M-V": 6.11, "PBE0-D3(BJ)": 6.26, "r²SCAN-D4": 7.04, "B2GP-PLYP-D3(BJ)": 6.03}, {"member": "e⁻ + CoCp(CO)(PH3) → CoCp(PH3)⁺ + CO + 2 e⁻", "note": "The double hybrid lies 0.73 eV outside the other functionals' range for this value. Either side may be wrong, as where one determinant describes a species badly.", "ωB97M-V": 7.34, "PBE0-D3(BJ)": 7.58, "r²SCAN-D4": 8.5, "B2GP-PLYP-D3(BJ)": 9.23}, {"member": "e⁻ + RhCp(CO)(PH3) → RhCp(PH3)⁺ + CO + 2 e⁻", "ωB97M-V": 8.31, "PBE0-D3(BJ)": 8.6, "r²SCAN-D4": 8.83, "B2GP-PLYP-D3(BJ)": 8.86}, {"member": "e⁻ + IrCp(CO)(PH3) → IrCp(PH3)⁺ + CO + 2 e⁻", "note": "ωB97M-V lies 0.33 eV outside the other functionals' range for this value, so the main value is unsure. In smaller compounds of transition metals where it did so, CCSD(T) usually lay towards the others.", "ωB97M-V": 9.04, "PBE0-D3(BJ)": 9.37, "r²SCAN-D4": 9.54, "B2GP-PLYP-D3(BJ)": 9.5}], "agreement": {"margin": 0.05, "all methods": {"on_each_member's_sign": {"agree": 4, "disagree": 0}, "on_each_pair's_order": {"agree": 5, "disagree": 1}}, "PBE0-D3(BJ) against ωB97M-V": {"on_each_member's_sign": {"agree": 4, "disagree": 0}, "on_each_pair's_order": {"agree": 6, "disagree": 0}, "mean_difference": 0.252, "mean_absolute_difference_as_percent_of_the_mean_size": 3.3, "mean_absolute_difference_in_changes_between_members_as_percent_of_their_mean_size": 6.0}, "r²SCAN-D4 against ωB97M-V": {"on_each_member's_sign": {"agree": 4, "disagree": 0}, "on_each_pair's_order": {"agree": 6, "disagree": 0}, "mean_difference": 0.777, "mean_absolute_difference_as_percent_of_the_mean_size": 10.1, "mean_absolute_difference_in_changes_between_members_as_percent_of_their_mean_size": 24.5}, "B2GP-PLYP-D3(BJ) against ωB97M-V": {"on_each_member's_sign": {"agree": 4, "disagree": 0}, "on_each_pair's_order": {"agree": 5, "disagree": 1}, "mean_difference": 0.705, "mean_absolute_difference_as_percent_of_the_mean_size": 9.7, "mean_absolute_difference_in_changes_between_members_as_percent_of_their_mean_size": 61.5}}}, {"quantity": "the threshold at 0 K of dissociative attachment, with the electron on what remains, in eV", "methods_and_checks": ["A threshold is the least energy that an electron has to bring for the parts at rest, with no barrier or resonance calculated, and a negative one means that the step gives out energy. Single points in PySCF, in a triple-zeta basis with diffuse functions (quadruple zeta for CCSD(T)), on ωB97X-D3(BJ) structures, with a shared spin–orbit shift and, unless the value is vertical, zero-point energy. A member may never have been made. Each ion has the lowest form that any start reached. Other isomers weren't searched for, and may lie lower. Thresholds of attachment aren't checked against measurements."], "members": [{"member": "e⁻ + MnCp(CO)(PH3) → MnCp(PH3)⁻ (as loosely held pieces) + CO", "note": "MnCp(PH3)⁻ has 1 stretched or broken Mn–P bond (5.97 Å). Without the long bond, its pieces are C5H5Mn (Hirshfeld charge -0.96) and PH3 (Hirshfeld charge -0.04). So this value isn't comparable with an intact ion's. The methods disagree on the spin of MnCp(CO)(PH3): the singlet is lower in B2GP-PLYP-D3(BJ), by up to 0.07 eV. The relaxed MnCp(CO)(PH3) is taken as the triplet in every method. In the reference determinant of B2GP-PLYP-D3(BJ), MnCp(CO)(PH3) is a mixture of spins (⟨S²⟩ is 2.55, against 2.00 for a pure triplet), which makes B2GP-PLYP-D3(BJ) less sure.", "ωB97M-V": 0.3, "PBE0-D3(BJ)": 0.68, "r²SCAN-D4": 1.61, "B2GP-PLYP-D3(BJ)": 0.19}, {"member": "e⁻ + CoCp(CO)(PH3) → CoCp(PH3)⁻ + CO", "note": "The double hybrid lies 1.32 eV outside the other functionals' range for this value. Either side may be wrong, as where one determinant describes a species badly. In the reference determinant of B2GP-PLYP-D3(BJ), CoCp(PH3)⁻ is a mixture of spins (⟨S²⟩ is 1.76, against 0.75 for a pure doublet), which makes B2GP-PLYP-D3(BJ) less sure. Its own record has more doubts.", "ωB97M-V": 1.02, "PBE0-D3(BJ)": 1.31, "r²SCAN-D4": 1.63, "B2GP-PLYP-D3(BJ)": 2.94}, {"member": "e⁻ + RhCp(CO)(PH3) → RhCp(PH3)⁻ + CO", "note": "ωB97M-V lies 0.33 eV outside the other functionals' range for this value, so the main value is unsure. In smaller compounds of transition metals where it did so, CCSD(T) usually lay towards the others.", "ωB97M-V": 1.28, "PBE0-D3(BJ)": 1.61, "r²SCAN-D4": 1.67, "B2GP-PLYP-D3(BJ)": 1.68}, {"member": "e⁻ + IrCp(CO)(PH3) → IrCp(PH3)⁻ + CO", "ωB97M-V": 2.02, "PBE0-D3(BJ)": 2.35, "r²SCAN-D4": 2.32, "B2GP-PLYP-D3(BJ)": 2.29}], "agreement": {"margin": 0.05, "all methods": {"on_each_member's_sign": {"agree": 4, "disagree": 0}, "on_each_pair's_order": {"agree": 3, "disagree": 2, "too_close_to_tell": 1}}, "PBE0-D3(BJ) against ωB97M-V": {"on_each_member's_sign": {"agree": 4, "disagree": 0}, "on_each_pair's_order": {"agree": 6, "disagree": 0}, "mean_difference": 0.333, "mean_absolute_difference_as_percent_of_the_mean_size": 28.8, "mean_absolute_difference_in_changes_between_members_as_percent_of_their_mean_size": 5.0}, "r²SCAN-D4 against ωB97M-V": {"on_each_member's_sign": {"agree": 4, "disagree": 0}, "on_each_pair's_order": {"agree": 4, "disagree": 0, "too_close_to_tell": 2}, "mean_difference": 0.652, "mean_absolute_difference_as_percent_of_the_mean_size": 56.5, "mean_absolute_difference_in_changes_between_members_as_percent_of_their_mean_size": 60.0}, "B2GP-PLYP-D3(BJ) against ωB97M-V": {"on_each_member's_sign": {"agree": 4, "disagree": 0}, "on_each_pair's_order": {"agree": 4, "disagree": 2}, "mean_difference": 0.62, "mean_absolute_difference_as_percent_of_the_mean_size": 58.4, "mean_absolute_difference_in_changes_between_members_as_percent_of_their_mean_size": 114.8}}}]}